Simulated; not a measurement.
{"material": "amorphous SiO₂/largely crystalline HfO₂ with an oxide layer of 50% Ca and 50% Mg", "family": "dipole layers between amorphous silica and largely crystalline hafnia", "design": {"dopant": "Mg", "codopant": "Ca", "share": 50}, "added_cations_1e14_per_cm2": {"Ca": 3.63, "Mg": 3.63}, "method": "Learned potentials made this structure. NEP89 quenched the two films, and PET-MAD relaxed them, and then, with every mass set to 25 u, melted the middle of the stack at 5000 K, held it at 3200 K for 4.5 ps, cooled it to 1400 K in 9 ps and then to 100 K, and relaxed it. r²SCAN at 500 eV (PAW, Γ point, dipole correction) then relaxed it for up to 12 steps, towards 0.12 eV/Å. Atoms tagged 0 stayed where the potentials put them, and those tagged 2 moved as one body. The undoped stacks' and crystalline oxides' values were calculated beforehand in the DFT code, with the same PAW files. A threshold shift is the vacuum step of a blank, which is the same stack with a layer of HfO₂, less this stack's.", "check_against_measurements": "This method missed its check: for six elements, differences between mean shifts were 0.32 V off, where 0.25 was allowed and predicting no change gives 0.44. That supports a large change's direction, and not its size. The other quantities are unchecked. No measured shift was compared for Ca.", "limits": "There is no silicon channel, gate metal or fixed charge, and the layer was put at the interface by hand. The potentials have no explicit long-range electrostatics. PET-MAD's energies favour large dipoles more than r²SCAN's do, so it probably exaggerates differences between layers. The slab's free faces can set its gap. The melt's height is fixed by an assumed volume for each oxide, which the added thickness mostly repeats.", "note": "This is one small glass. Its step scatters from glass to glass by 0.6 to 1.2 V, depending on the layer, so only the mean of many is a prediction. A state's shares are as the DFT code divides it among the atoms, and another division would give other shares.", "zero_of_the_shifts": "The blank only adds HfO₂ to HfO₂, which should shift nothing, yet its vacuum step lies 0.26 ± 0.05 V from that of the stack with no layer, for an unknown cause. So the zero of these shifts is unsure by about that much, and those from the blank were mostly more negative than the measured ones.", "threshold_shift_of_all_cells_V": {"mean": -0.598, "standard_error": 0.076, "cells": 128, "mean_from_the_stack_with_no_layer": -0.333}, "r2SCAN": {"vacuum_step_hafnia_less_silica_eV": -2.627, "slab_gap_eV": 3.11, "highest_filled_state_shares": {"O": 0.94, "Si": 0.03, "Hf": 0.0, "Ca": 0.02, "Mg": 0.0}, "lowest_empty_state_shares": {"O": 0.39, "Si": 0.0, "Hf": 0.6, "Ca": 0.0, "Mg": 0.0}, "threshold_shift_V": 0.802, "largest_force_left_eV_per_angstrom": 0.06, "dopants": {"Ca": {"effective_coordination_number": 4.79, "oxygen_bond_angstrom": 2.306, "share_of_its_oxygens_on_Si": 0.41, "share_of_its_oxygens_on_Hf": 0.73}, "Mg": {"effective_coordination_number": 4.23, "oxygen_bond_angstrom": 2.01, "share_of_its_oxygens_on_Si": 0.22, "share_of_its_oxygens_on_Hf": 0.78}}, "Si_O_Si_bridges": 42, "oxygens_on_one_Si": 12, "O_O_bonds": 0}, "structure_from_the_learned_potentials": {"cell_angstrom": [10.5, 10.5, 28.0], "elements": "O Si O O O O O O Si Si O O O Si O O O Si O O Si O O O Si Si O Si Si Si Si O O O O O O Si Si O Si O Si O O O O O Si Si O O O Si O O O Si O O Si O Si O O Si Si O O O O O Hf O O O Hf O O O O O O O O O Hf O Hf O O O O O O O Hf O O O O O Hf O Hf O O O Hf O Hf Hf Hf O O O Hf O Hf Hf O O O Hf Hf O Hf O Hf O O Hf O O O Hf O Hf Hf Hf O Hf O O O O Ca O O O Mg Mg O Mg Ca O Ca Mg Ca O", "tags": "1100001100011111010100011011000110001000100101011100010010010101011010002121112222112222121221221112211112122222121211112112212221221111121221111111111111111111", "positions_angstrom": [[1.13, 4.696, 11.27], [0.635, 1.353, 9.159], [7.84, 9.416, 5.547], [8.157, 5.403, 7.336], [1.144, 0.239, 5.793], [3.814, 4.537, 5.534], [6.613, 0.784, 9.648], [5.59, 2.165, 12.53], [5.002, 1.686, 6.069], [2.759, 5.348, 6.497], [5.724, 2.92, 5.323], [9.343, 3.502, 11.989], [4.292, 9.898, 9.649], [4.055, 9.34, 11.152], [6.408, 8.434, 10.003], [4.108, 7.697, 11.161], [7.448, 3.324, 8.844], [10.242, 3.998, 10.791], [1.737, 1.59, 7.916], [10.051, 9.019, 12.68], [8.158, 5.497, 5.708], [0.932, 2.723, 5.595], [3.029, 6.828, 5.915], [9.381, 4.902, 9.688], [10.218, 7.849, 11.46], [9.995, 9.21, 8.599], [9.831, 8.573, 10.051], [2.085, 0.81, 11.826], [6.322, 9.556, 6.113], [4.019, 7.942, 6.531], [8.679, 4.283, 8.386], [5.43, 5.882, 9.839], [9.338, 6.624, 11.877], [1.177, 5.092, 6.395], [6.14, 9.698, 7.731], [0.122, 8.522, 5.55], [1.397, 1.043, 13.263], [4.744, 5.787, 8.393], [5.435, 4.437, 5.778], [9.903, 0.354, 8.649], [5.712, 7.179, 10.823], [5.652, 0.36, 5.452], [0.051, 3.935, 6.173], [6.29, 6.851, 12.226], [9.838, 3.474, 7.568], [5.162, 2.936, 10.04], [8.956, 8.503, 7.586], [1.284, 0.564, 10.45], [1.205, 0.668, 14.876], [6.21, 2.257, 9.002], [4.578, 7.365, 7.967], [5.369, 8.294, 5.699], [9.338, 4.465, 5.219], [5.81, 0.56, 12.968], [8.583, 6.984, 5.308], [2.973, 9.179, 6.44], [0.178, 2.71, 9.849], [1.333, 9.26, 6.397], [5.412, 1.902, 7.614], [3.223, 1.9, 11.539], [9.041, 8.372, 5.965], [5.375, 9.944, 11.891], [1.845, 1.586, 6.296], [2.052, 9.848, 15.311], [5.596, 4.886, 7.34], [4.47, 2.932, 11.513], [5.916, 9.832, 9.294], [3.397, 1.702, 5.886], [1.321, 7.5, 11.499], [3.217, 5.222, 8.079], [0.969, 8.95, 7.954], [6.674, 5.241, 5.079], [6.519, 7.802, 22.495], [2.433, 6.356, 13.758], [10.476, 6.063, 22.868], [1.28, 2.308, 18.625], [8.101, 9.306, 17.518], [9.596, 4.171, 17.141], [2.417, 9.56, 22.915], [5.222, 9.551, 22.864], [2.736, 4.304, 21.091], [0.016, 4.315, 20.905], [4.304, 8.154, 17.011], [6.599, 2.146, 18.402], [2.418, 6.054, 22.909], [7.992, 0.805, 21.104], [6.518, 0.802, 22.491], [7.664, 9.556, 22.921], [0.263, 4.185, 18.723], [0.023, 0.806, 20.908], [7.064, 7.485, 17.811], [10.468, 2.567, 22.859], [2.742, 0.804, 21.1], [9.79, 6.052, 19.135], [5.273, 7.796, 20.906], [7.994, 7.809, 21.11], [8.689, 9.681, 14.025], [5.053, 0.133, 14.3], [4.874, 6.116, 15.614], [5.265, 4.301, 20.898], [2.412, 2.558, 22.91], [9.348, 9.496, 19.291], [5.15, 0.817, 18.856], [6.518, 9.806, 18.68], [5.347, 8.035, 18.706], [0.024, 7.82, 20.915], [4.022, 4.388, 11.97], [7.988, 4.31, 21.098], [3.856, 6.053, 21.382], [7.659, 2.556, 22.91], [9.106, 6.059, 21.394], [1.268, 4.308, 22.488], [2.535, 5.863, 11.939], [5.271, 0.798, 20.903], [1.241, 9.819, 18.311], [5.221, 6.047, 22.86], [3.402, 6.08, 17.074], [6.956, 2.503, 15.635], [0.333, 7.943, 18.66], [6.046, 4.502, 15.567], [5.217, 2.554, 22.857], [1.689, 1.901, 15.834], [7.242, 9.935, 15.857], [1.274, 7.809, 22.498], [1.269, 0.808, 22.493], [4.339, 6.16, 18.882], [3.858, 9.555, 21.387], [7.664, 6.052, 22.919], [9.102, 2.56, 21.385], [2.017, 4.571, 17.707], [10.474, 9.567, 22.879], [3.852, 2.555, 21.38], [3.954, 2.484, 19.227], [4.3, 3.903, 16.74], [4.019, 9.576, 19.286], [8.172, 2.688, 17.315], [7.108, 4.687, 17.228], [6.514, 4.303, 22.486], [10.482, 0.776, 18.817], [9.11, 9.559, 21.399], [2.743, 7.807, 21.103], [2.842, 2.605, 17.32], [9.31, 2.654, 19.258], [9.558, 7.901, 17.15], [7.28, 4.864, 14.143], [2.794, 9.819, 12.027], [7.877, 2.859, 13.273], [7.443, 0.498, 13.134], [4.165, 0.889, 17.076], [9.039, 0.822, 17.41], [7.925, 6.376, 13.071], [8.53, 6.103, 17.473], [1.862, 7.286, 17.59], [5.837, 0.878, 15.846], [5.729, 8.153, 14.939], [7.911, 7.932, 14.321], [1.604, 8.382, 13.647], [2.818, 9.488, 17.121], [5.531, 4.137, 18.759], [10.112, 0.275, 14.943]]}, "structure_after_r2SCAN": {"cell_angstrom": [10.5, 10.5, 28.0], "elements": "O Si O O O O O O Si Si O O O Si O O O Si O O Si O O O Si Si O Si Si Si Si O O O O O O Si Si O Si O Si O O O O O Si Si O O O Si O O O Si O O Si O Si O O Si Si O O O O O Hf O O O Hf O O O O O O O O O Hf O Hf O O O O O O O Hf O O O O O Hf O Hf O O O Hf O Hf Hf Hf O O O Hf O Hf Hf O O O Hf Hf O Hf O Hf O O Hf O O O Hf O Hf Hf Hf O Hf O O O O Ca O O O Mg Mg O Mg Ca O Ca Mg Ca O", "tags": "1100001100011111010100011011000110001000100101011100010010010101011010002121112222112222121221221112211112122222121211112112212221221111121221111111111111111111", "positions_angstrom": [[1.168, 4.743, 11.264], [0.637, 1.357, 9.139], [7.84, 9.416, 5.547], [8.157, 5.403, 7.336], [1.144, 0.239, 5.793], [3.814, 4.537, 5.534], [6.567, 0.814, 9.664], [5.575, 2.21, 12.432], [5.002, 1.686, 6.069], [2.759, 5.348, 6.497], [5.724, 2.92, 5.323], [9.436, 3.482, 11.985], [4.247, 9.928, 9.604], [3.998, 9.373, 11.102], [6.377, 8.468, 9.985], [4.058, 7.728, 11.125], [7.448, 3.324, 8.844], [10.297, 4.01, 10.775], [1.737, 1.59, 7.916], [10.095, 9.073, 12.629], [8.158, 5.497, 5.708], [0.932, 2.723, 5.595], [3.029, 6.828, 5.915], [9.394, 4.89, 9.69], [10.256, 7.878, 11.451], [9.995, 9.21, 8.599], [9.844, 8.566, 10.043], [2.078, 0.867, 11.767], [6.322, 9.556, 6.113], [4.019, 7.942, 6.531], [8.679, 4.283, 8.386], [5.423, 5.908, 9.852], [9.384, 6.645, 11.862], [1.177, 5.092, 6.395], [6.14, 9.698, 7.731], [0.122, 8.522, 5.55], [1.393, 1.2, 13.18], [4.744, 5.787, 8.393], [5.435, 4.437, 5.778], [9.903, 0.354, 8.649], [5.671, 7.23, 10.804], [5.652, 0.36, 5.452], [0.051, 3.935, 6.173], [6.229, 7.0, 12.244], [9.838, 3.474, 7.568], [5.136, 3.02, 9.978], [8.956, 8.503, 7.586], [1.277, 0.544, 10.417], [1.212, 0.82, 14.782], [6.195, 2.282, 8.986], [4.578, 7.365, 7.967], [5.369, 8.294, 5.699], [9.338, 4.465, 5.219], [5.816, 0.617, 12.841], [8.583, 6.984, 5.308], [2.973, 9.179, 6.44], [0.255, 2.735, 9.835], [1.333, 9.26, 6.397], [5.412, 1.902, 7.614], [3.216, 1.944, 11.436], [9.041, 8.372, 5.965], [5.334, 9.953, 11.84], [1.845, 1.586, 6.296], [2.106, 10.034, 15.196], [5.596, 4.886, 7.34], [4.448, 2.988, 11.443], [5.881, 9.864, 9.277], [3.397, 1.702, 5.886], [1.358, 7.536, 11.522], [3.217, 5.222, 8.079], [0.969, 8.95, 7.954], [6.674, 5.241, 5.079], [6.585, 8.164, 22.297], [2.483, 6.438, 13.815], [10.541, 6.426, 22.671], [1.321, 2.662, 18.466], [8.163, 9.624, 17.333], [9.621, 4.506, 16.957], [2.483, 9.922, 22.718], [5.288, 9.913, 22.667], [2.801, 4.666, 20.894], [0.082, 4.677, 20.707], [4.38, 8.458, 16.78], [6.655, 2.539, 18.339], [2.484, 6.416, 22.712], [8.057, 1.167, 20.906], [6.583, 1.165, 22.294], [7.729, 9.918, 22.724], [0.297, 4.536, 18.516], [0.088, 1.168, 20.71], [7.158, 7.799, 17.763], [10.533, 2.929, 22.661], [2.807, 1.167, 20.903], [9.842, 6.405, 18.945], [5.338, 8.158, 20.709], [8.06, 8.171, 20.913], [8.711, 9.79, 13.919], [5.089, 0.221, 14.2], [4.959, 6.388, 15.429], [5.331, 4.663, 20.701], [2.477, 2.921, 22.713], [9.393, 9.844, 19.099], [5.193, 1.192, 18.667], [6.515, 10.187, 18.35], [5.38, 8.37, 18.485], [0.09, 8.183, 20.718], [4.019, 4.428, 11.974], [8.054, 4.673, 20.901], [3.922, 6.416, 21.184], [7.724, 2.918, 22.712], [9.172, 6.421, 21.197], [1.334, 4.67, 22.291], [2.543, 5.914, 11.979], [5.337, 1.16, 20.706], [1.284, 10.164, 18.141], [5.286, 6.409, 22.663], [3.423, 6.385, 16.825], [6.938, 2.703, 15.544], [0.382, 8.287, 18.458], [6.038, 4.721, 15.379], [5.282, 2.916, 22.66], [1.659, 2.072, 15.738], [7.349, 10.158, 15.632], [1.339, 8.171, 22.301], [1.334, 1.17, 22.295], [4.354, 6.507, 18.666], [3.923, 9.917, 21.189], [7.729, 6.414, 22.722], [9.167, 2.922, 21.187], [2.03, 4.897, 17.471], [10.539, 9.929, 22.682], [3.918, 2.917, 21.183], [3.979, 2.847, 19.03], [4.303, 4.213, 16.551], [4.07, 9.925, 19.091], [8.182, 3.021, 17.171], [7.132, 4.996, 17.006], [6.579, 4.666, 22.289], [10.524, 1.125, 18.611], [9.176, 9.922, 21.201], [2.808, 8.169, 20.906], [2.855, 2.91, 17.137], [9.361, 3.007, 19.071], [9.628, 8.231, 16.941], [7.253, 4.931, 13.926], [2.779, 9.879, 12.024], [7.867, 2.922, 13.163], [7.45, 0.545, 12.956], [4.205, 1.225, 16.897], [9.05, 1.16, 17.237], [7.918, 6.488, 12.986], [8.566, 6.43, 17.255], [1.924, 7.627, 17.415], [5.883, 1.037, 15.692], [5.718, 8.349, 14.605], [7.946, 8.034, 14.243], [1.593, 8.459, 13.671], [2.89, 9.783, 16.991], [5.548, 4.512, 18.56], [10.138, 0.365, 14.858]]}, "run_times": ["melt and quench of 2 cells with the learned potential PET-MAD, 64 runs (160 atoms): 2,110 to 10,808 s each on 4 vCPUs (AMD EPYC, Intel Xeon).", "r²SCAN relaxation, 128 runs (160 atoms): 82 to 822 s each on 16 vCPUs (AMD EPYC, Intel Xeon).", "HSE06 single point, 4 runs (160 atoms): 378 to 899 s each on 16 vCPUs (AMD EPYC, Intel Xeon)."]}